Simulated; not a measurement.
{"formula": "CsNa2PuCl6", "space_group": "R3", "property": "magnetic ground state among collinear orders", "method": {"name": "r²SCAN+rVV10", "program": "dft", "known_error": "On compounds of Ce, Yb and the actinides in our tests, it told rightly whether a magnet has a net moment or is an antiferromagnet in 29 of 41, and gave moments to 30 of 43 that have no magnetic order."}, "notes": ["The moments are spins alone, and a site's is that within a sphere whose radius is about 0.4 of its atom's shortest bond.", "The values with spin–orbit coupling rest on a further run, with no atom moved and the spins started along c. All the others leave it out. A small change in an actinide's spin doesn't show that the coupling matters little.", "A partly filled 5f shell has several states in r²SCAN, and a calculation can end in one that is up to 0.1 eV per atom above the lowest, with another gap and another ranking of the magnetic orders.", "The moments on plutonium are the spins alone, without the orbital moment, which opposes the spin and is usually as large or larger. The real moments on plutonium, and their order, may be quite different, or they may vanish. With five 5f electrons plutonium's real moment is about 1 μB at most, and with six it is zero, so a larger spin here doesn't mean a larger real moment.", "r²SCAN puts the filled 5f levels of plutonium too high and the empty ones too low, so the real gap may be much wider than r²SCAN's, as it was by 1.5 to 2 eV in our tests of three dioxides.", "With spin–orbit coupling a gap in r²SCAN+rVV10 is usually too narrow, so it needn't be nearer the real one than the gap without."], "caution": "Some of these results are doubtful; see the notes after them.", "structure": {"cell": {"a": 7.191, "c": 19.561}, "sites": [["Cs", "3a", 0, 0, 0], ["Na", "3a", 0, 0, 0.2174], ["Na", "3a", 0, 0, 0.7366], ["Pu", "3a", 0, 0, 0.541], ["Cl", "9b", 0.0007, 0.3366, 0.4743], ["Cl", "9b", 0.1301, 0.7842, 0.3015]], "relaxed_in": "r²SCAN+rVV10", "starting_structure": "a calculated one from the Alexandria database"}, "values": {"magnetic_order": "ferromagnetic", "kind_of_order_is_decided_in_this_method": false, "net_moment_μB_per_formula_unit": 5.0, "magnetisation_T": 0.2, "site_moments_μB": {"Pu": 4.71}, "with_spin_orbit": {"sizes_of_spin_moments_μB": {"Pu": 4.55}, "net_spin_moment_μB_per_formula_unit": 4.85}, "without_it_on_the_same_k_points": {"sizes_of_spin_moments_μB": {"Pu": 4.71}, "net_spin_moment_μB_per_formula_unit": 5.0}, "list_of_orders_from_another_structure_or_filling": [{"order": "spins opposed in 2/3 of the Pu–Pu pairs at 7.14 Å and 1/3 at 7.79 Å", "energy_meV_per_magnetic_atom": -0.2}, {"order": "spins opposed in none of the Pu–Pu pairs at 7.14 Å and all at 7.79 Å", "energy_meV_per_magnetic_atom": -0.1}, {"order": "parallel spins", "energy_meV_per_magnetic_atom": 0}, {"order": "spins opposed in 2/3 of the Pu–Pu pairs at 7.14 Å and 2/3 at 7.79 Å", "energy_meV_per_magnetic_atom": 0.0}]}, "ground_state": {"method": "r²SCAN+rVV10", "program": "dft", "energy_above_hull_meV_per_atom": 51}, "notes_on_the_results": {"notes": ["By their coarse meshes of k-points, the list's energies can be several meV off.", "The runs in the list of orders had another structure, spin state or filling of the orbitals than the ground state, so their energies don't measure the coupling of its spins.", "The magnetic order is undecided, since the lowest states are too close to rank with confidence. One of them has opposed spins and no net moment, and the values are for another. The spins lie 7.1 Å or more apart and hardly couple, so they would be paramagnetic at all but the lowest temperatures.", "This is the lowest state found from four collinear starts. The list's distances and energies, per Pu, are from rougher runs with fewer k-points, on the structure to which parallel spins first relaxed. With the two compared states relaxed and with the full k-points, the best other state lies 0.1 meV per Pu higher.", "Parallel spins gain 30 meV per Pu by a distortion that changes the crystal's symmetry, to which an opposed order led, and the comparison allows for that. Much of that gain may come from another filling of the f orbitals, and not from the atoms' moves.", "A distortion to a lower symmetry strains the crystal by up to 0.5% and shifts atoms by up to 0.03 Å, which is averaged out in the structure that is given. Before that averaging, Pu has 6 Cl at 2.72 to 2.76 Å."]}}